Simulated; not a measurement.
{"formula": "Pt8Zn2As", "space_group": "P4/mmm", "property": "electric field gradients and quadrupole couplings", "method": {"name": "r²SCAN", "program": "dft", "known_error": "In our tests on 74 crystals, 83 quadrupole couplings of various elements lay typically 10% from the measured ones, and within 25% four times in five, though small ones can be far off."}, "notes": ["The gradients are for atoms at rest. Vzz is the tensor's principal value of largest size. A coupling is the size of eQVzz/h, for the isotope's tabulated quadrupole moment Q (Stone, IAEA, INDC(NDS)-0833, 2021). A site's number counts its element's sites in the structure's order.", "Spin–orbit coupling is left out, which can move the gradients at and beside Pt. In our tests it moved some heavy elements' by next to nothing, and Bi's in Bi₂Se₃ by over half."], "caution": "Some of these results are doubtful; see the notes after them.", "structure": {"cell": {"a": 3.907, "c": 11.069}, "sites": [["Pt", "2e", 0, 0.5, 0.5], ["Pt", "2g", 0, 0, 0.3254], ["Pt", "4i", 0, 0.5, 0.1465], ["Zn", "2h", 0.5, 0.5, 0.3229], ["As", "1a", 0, 0, 0]], "relaxed_in": "r²SCAN", "starting_structure": "a guess, made by putting other elements into another crystal's structure, and relaxing or resizing it with learned potentials"}, "values": {"sites": {"Pt1": {"Vzz_1e21_V_per_m2": null}, "Pt2": {"Vzz_1e21_V_per_m2": null}, "Pt3": {"Vzz_1e21_V_per_m2": null}, "Zn": {"Vzz_1e21_V_per_m2": -0.04}, "As": {"Vzz_1e21_V_per_m2": 2.22, "asymmetry": 0.0, "Vzz_axis": "along c", "isotope": "75As", "quadrupole_coupling_size_MHz": 16.7, "highest_NQR_line_MHz": 8.34}}}, "ground_state": {"method": "r²SCAN", "program": "dft", "energy_above_hull_meV_per_atom": 7, "magnetic_order": "none"}, "notes_on_the_results": {"notes": ["In 10²¹ V/m², Vzz comes out as −7.5 (asymmetry 0.44) at Pt1, −6.62 (asymmetry 0.00) at Pt2 and +6.46 (asymmetry 0.12) at Pt3. That isn't given as a value, since it's what is left of large parts that cancel, on which our codes have disagreed.", "By Löwdin's projections, As's p orbital along the axis of Vzz holds 1.17 electrons, and the two across it 1.21 each on average. These counts move charge from anions to cations, so they compare only between sites with like neighbours, and to about 0.03 electron. In our tests an imbalance of under 0.2 electron followed the gradient poorly.", "At Zn, a coarser mesh of k-points may change the gradient by up to a quarter, or by 0.04 × 10²¹ V/m² where it is small.", "At Zn the asymmetry comes out as 0.00, and 67Zn's coupling and highest NQR line as 0.108 and 0.032 MHz. Only Vzz is given as a value, and it shows only that the gradient is near zero, since in a metal so small a one may be mostly the k-mesh's noise."]}, "run_times": {"this_property": ["r²SCAN single point with electric field gradients, 2 runs (11 atoms): 22 s (486 k-points) and 37 s (1,024 k-points) on 4 vCPUs (AMD EPYC).", "r²SCAN single point (11 atoms, 486 k-points): 34 s on 4 vCPUs (AMD EPYC).", "Together these used 6.2 vCPU-minutes."]}}